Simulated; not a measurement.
{"formula": "La2CuTiO6", "space_group": "P2_1/c", "property": "electronic permittivity and Born charges", "method": {"name": "HSE06 perturbation theory, with the ions held, on the structure from r²SCAN, in its magnetic order and averaged over that order's domains", "program": "dft", "known_error": "In our tests of HSE06 on 15 magnetic insulators, beside four in which it gave no value or didn't finish, the electronic permittivity was typically 6% from the measured one, and no crystal's mean error was much over 10%, except in two compounds of Eu, whose values were 20 and 51% too high."}, "notes": ["The indices and the reflectance, at normal incidence, hold well below the gap and above the vibrations, and the polarisability is by Clausius and Mossotti's relation. A single permittivity is a mean over directions, and the single index and the reflectance follow from the mean electronic permittivity. The principal indices are listed lowest first, and the birefringence is their spread.", "Tensors have x along a and y in the plane of a and b, and a Born tensor is that of the atom at its site's listed position, with a row for each direction of the field. An element's sites are numbered in the structure's order.", "The structure's stability wasn't tested in HSE06.", "The remaining notes are on the crystal's structure and ground state.", "r²SCAN can choose the wrong magnetic order, or give one to a crystal that really has none."], "caution": "Some of these results are doubtful; see the notes after them.", "structure": {"cell": {"a": 5.614, "b": 5.741, "c": 9.453, "beta": 126.06}, "sites": [["La", "4e", 0.257, 0.0464, 0.7497], ["Cu", "2a", 0, 0, 0], ["Ti", "2d", 0.5, 0, 0.5], ["O", "4e", 0.1703, 0.0212, 0.2482], ["O", "4e", 0.262, 0.6917, 0.0413], ["O", "4e", 0.3492, 0.2199, 0.0423]], "relaxed_in": "r²SCAN", "starting_structure": "a calculated one from the Materials Project"}, "values": {"electronic_permittivity": 4.94, "refractive_index": 2.22, "principal_refractive_indices": [2.206, 2.213, 2.25], "birefringence": 0.044, "reflectance_below_the_gap": 0.144, "electronic_polarisability_Å3_per_formula_unit": 16.7, "electronic_permittivity_tensor": [[4.94, 0, -0.09], [0, 4.9, 0], [-0.09, 0, 4.99]], "born_charges_e": [{"site": "La", "mean": 4.22, "tensor": [[4.35, -0.35, -0.19], [-0.2, 4.2, 0.05], [-0.01, 0.12, 4.12]]}, {"site": "Cu", "mean": 2.46, "tensor": [[2.35, -0.09, 0.07], [0.08, 2.39, 0.09], [-0.17, 0.05, 2.62]]}, {"site": "Ti", "mean": 5.54, "tensor": [[5.57, -0.01, -0.07], [-0.29, 5.5, -0.15], [-0.11, -0.11, 5.55]]}, {"site": "O1", "mean": -2.67, "tensor": [[-2.38, -0.21, -0.27], [-0.2, -2.05, 0.09], [-0.31, 0.14, -3.59]]}, {"site": "O2", "mean": -2.77, "tensor": [[-3.3, 0.49, 0.18], [0.48, -2.69, -0.09], [0.21, -0.02, -2.31]]}, {"site": "O3", "mean": -2.78, "tensor": [[-2.63, -0.56, 0.28], [-0.56, -3.4, 0.35], [0.25, 0.33, -2.32]]}]}, "ground_state": {"method": "r²SCAN", "program": "dft", "energy_above_hull_meV_per_atom": 29, "magnetic_order": "antiferromagnetic"}, "notes_on_the_results": {"notes": ["Where the gap without exact exchange is narrow or closed, as it is here, HSE06's electronic permittivity can be far off.", "The remaining notes are on the crystal's structure and ground state.", "In rougher runs, whose k-points may differ, another magnetic order lies only 0.2 meV per Cu above the one that is given, and has a gap in r²SCAN that is about 0.3 eV wider.", "Without a U, the gap in r²SCAN of a compound with moments on an open d shell can be several times too narrow."]}, "run_times": {"this_property": ["HSE06 single point (40 atoms, 18 k-points, spin-polarised): 2.2 min on 16 vCPUs (Intel Xeon).", "HSE06 DFPT permittivity and Born charges with their ground state (40 atoms, 18 k-points, further k-points of its own for the field's response, spin-polarised): 9.4 min on 32 vCPUs (AMD EPYC).", "Together these used 5.6 vCPU-hours."]}}